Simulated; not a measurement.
{"material": "amorphous Ti₁O₁.₇₁N₀.₁₉ on SiGe₃", "family": "amorphous insulators on silicon, germanium and other cubic channels", "design": {"channel": "SiGe3", "host": "Ti", "guest": null, "share": 0.1, "nitrogen": 0.1}, "what": "one periodic stack of amorphous Ti₁O₁.₇₁N₀.₁₉ and SiGe₃(001), with two interfaces", "formula": "Ti44Ge64N10O89Si24", "method": "A stack is periodic, with two abrupt interfaces on SiGe₃(001), and has no native oxide, interlayer, hydrogen or fixed charge. The insulator has just enough extra anions to take the electrons of the faces' cut bonds. The channel is an unstrained, ordered cell of eight atoms, and not a random alloy. The insulator was melted and quenched between the faces by the learned potential PET-MAD, with every mass set to 25 u, under restraints that keep the channel whole, its back bonds free of anions, the anions apart and the film unpolarised. Then r²SCAN relaxed it for up to about eight steps at one k-point, with the channel's inner planes held, and lined up the two sides by the potentials at their atoms. The insulator's edges are medians over 6 cells of the glass alone, which PET-MAD quenched and r²SCAN relaxed. They are from PBE0 with 1/ε∞ of exact exchange, in one snapshot of PET-MAD's zero-point and 300 K vibrations. The channel's edges are HSE06's at r²SCAN's lattice, with the valence edge raised as spin–orbit coupling raises r²SCAN's. The code is our DFT code, but for the channel's lattice and spin–orbit shift and the glass's ε∞, which are VASP's.", "check_against_measurements": {"summary": "This method failed its check, against internal photoemission from one group on 12 channels and photoemission from seven groups on silicon. Between channels, a change in the insulator's conduction edge over the channel's valence edge was 0.68 eV off (root mean square), where 0.5 was allowed and predicting no change gives 0.70. A change of insulator was 0.69 eV off for electrons, against 0.64, and 0.87 for holes, against 0.92. Without silica, both were about twice as far off as predicting no change. Against internal photoemission, the conduction edges of insulators other than silica lay 0.5 eV too low on silicon, on average, and 0.5 eV too high on germanium. Barriers for holes were 0.7 eV too high on average, and Al₂O₃'s and HfO₂'s on silicon 0.9 to 2.3 eV too high. Nine of the alloy channels weren't compared, SiGe among them. The channel's gap, which the barrier for electrons subtracts, is unchecked, as are the density, the permittivity and the bonds.", "properties": {}}, "caveats": ["The potential feels no long-range field, and it sets where the ions near the interface end up, and so the interface's dipole. Melting eight pairs again in r²SCAN moved their mean barriers by up to 0.7 eV, and the standard errors leave that out.", "A stack has a gap if r²SCAN gives it over 0.3 eV at its one k-point. The others are averaged in, and the mean is unsound if they are the majority.", "By our own rule, a cell is partly crystallised if its cations' strongest Bragg peak is over half a perfect crystal's. Glassy ones have 0.15 to 0.4 of it, and some lie between.", "The hybrid's gaps of these glasses can miss those of real films by about 2 eV either way. Silica's is 9.9 eV against a measured 8.9 (Afanas'ev and Stesmans, 2000)."], "this_stack": {"electron_barrier_ev": 0.729, "hole_barrier_ev": 2.366, "r2scan_gap_at_one_k_point_ev": 0.54}, "mean_of_all_stacks": {"electron_barrier_ev": 0.588, "hole_barrier_ev": 2.506, "percent_with_a_gap": 90.0}, "partly_crystallised": false, "strongest_bragg_peak_of_the_cations": 0.275, "mean_atom_of_the_channel_faces": {"bonds_to_insulator_anions": 2.0, "bonds_to_insulator_cations": 0.062, "bonds_along_the_face": 0.0, "share_with_under_four_bonds": 0.062}, "largest_force_left_ev_angstrom": 0.142, "quench_ps": 14.7, "structure_from_learned_potential": {"lattice_angstrom": [[11.229, 0.0, 0.0], [0.0, 11.229, 0.0], [0.0, 0.0, 31.501]], "sites_fractional": [["Ge", 0.0356, 0.0305, 0.449], ["Ge", 0.2375, 0.2294, 0.4512], ["Ge", 0.0236, 0.5177, 0.4425], ["Ge", 0.2226, 0.7496, 0.446], ["Ge", 0.5145, 0.0336, 0.4398], ["Ge", 0.7379, 0.2394, 0.4407], ["Ge", 0.5252, 0.5172, 0.4486], ["Ge", 0.7214, 0.7339, 0.4457], ["Ge", 0.3672, 0.132, 0.3957], ["Ge", 0.3752, 0.6293, 0.4053], ["Ge", 0.8875, 0.127, 0.4005], ["Ge", 0.869, 0.6248, 0.4027], ["Si", 0.1368, 0.3743, 0.4002], ["Si", 0.1158, 0.8799, 0.3998], ["Si", 0.6272, 0.383, 0.3997], ["Si", 0.6298, 0.884, 0.4015], ["Si", 0.2462, 0.9964, 0.3562], ["Si", 0.2549, 0.5027, 0.358], ["Si", 0.7563, 0.0021, 0.3577], ["Si", 0.7508, 0.5006, 0.3566], ["Ge", 0.006, 0.2576, 0.3562], ["Ge", 0.9954, 0.7505, 0.3574], ["Ge", 0.5032, 0.2563, 0.3561], ["Ge", 0.5012, 0.7539, 0.359], ["Ge", 0.1264, 0.1236, 0.3119], ["Ge", 0.3736, 0.3764, 0.3119], ["Ge", 0.1264, 0.6236, 0.3119], ["Ge", 0.3736, 0.8764, 0.3119], ["Ge", 0.6264, 0.1236, 0.3119], ["Ge", 0.8736, 0.3764, 0.3119], ["Ge", 0.6264, 0.6236, 0.3119], ["Ge", 0.8736, 0.8764, 0.3119], ["Ge", 0.0014, 0.9986, 0.2664], ["Ge", 0.2486, 0.2514, 0.2664], ["Ge", 0.0014, 0.4986, 0.2664], ["Ge", 0.2486, 0.7514, 0.2664], ["Ge", 0.5014, 0.9986, 0.2664], ["Ge", 0.7486, 0.2514, 0.2664], ["Ge", 0.5014, 0.4986, 0.2664], ["Ge", 0.7486, 0.7514, 0.2664], ["Ge", 0.3736, 0.1236, 0.2218], ["Ge", 0.3736, 0.6236, 0.2218], ["Ge", 0.8736, 0.1236, 0.2218], ["Ge", 0.8736, 0.6236, 0.2218], ["Si", 0.1264, 0.3764, 0.2218], ["Si", 0.1264, 0.8764, 0.2218], ["Si", 0.6264, 0.3764, 0.2218], ["Si", 0.6264, 0.8764, 0.2218], ["Si", 0.2486, 0.9986, 0.1782], ["Si", 0.2486, 0.4986, 0.1782], ["Si", 0.7486, 0.9986, 0.1782], ["Si", 0.7486, 0.4986, 0.1782], ["Ge", 0.0014, 0.2514, 0.1782], ["Ge", 0.0014, 0.7514, 0.1782], ["Ge", 0.5014, 0.2514, 0.1782], ["Ge", 0.5014, 0.7514, 0.1782], ["Ge", 0.1264, 0.1236, 0.1337], ["Ge", 0.3736, 0.3764, 0.1337], ["Ge", 0.1264, 0.6236, 0.1337], ["Ge", 0.3736, 0.8764, 0.1337], ["Ge", 0.6264, 0.1236, 0.1337], ["Ge", 0.8736, 0.3764, 0.1337], ["Ge", 0.6264, 0.6236, 0.1337], ["Ge", 0.8736, 0.8764, 0.1337], ["Ge", 0.0009, 0.9994, 0.0857], ["Ge", 0.2514, 0.2508, 0.0847], ["Ge", 0.0087, 0.4917, 0.0881], ["Ge", 0.2475, 0.7533, 0.091], ["Ge", 0.5004, 0.0066, 0.0884], ["Ge", 0.7497, 0.2535, 0.0851], ["Ge", 0.5054, 0.4982, 0.0866], ["Ge", 0.7502, 0.754, 0.0862], ["Ge", 0.3837, 0.1295, 0.0391], ["Ge", 0.3737, 0.6307, 0.0487], ["Ge", 0.8739, 0.1222, 0.0396], ["Ge", 0.8867, 0.6232, 0.0462], ["Si", 0.1344, 0.3774, 0.0385], ["Si", 0.1403, 0.8809, 0.0447], ["Si", 0.6373, 0.3913, 0.0384], ["Si", 0.6302, 0.8946, 0.0445], ["Si", 0.2743, 0.9838, 0.9991], ["Si", 0.2554, 0.5218, 0.0008], ["Si", 0.7303, 0.022, 0.9938], ["Si", 0.7889, 0.4971, 0.9968], ["Ge", 0.9828, 0.268, 0.9946], ["Ge", 0.0455, 0.7215, 0.0053], ["Ge", 0.5345, 0.2444, 0.9928], ["Ge", 0.4774, 0.7851, 0.0089], ["O", 0.4142, 0.6183, 0.8025], ["O", 0.2503, 0.4996, 0.6363], ["O", 0.2159, 0.4542, 0.722], ["N", 0.7413, 0.6503, 0.7628], ["O", 0.5514, 0.2451, 0.5544], ["O", 0.4437, 0.9817, 0.489], ["Ti", 0.1114, 0.5982, 0.7327], ["Ti", 0.505, 0.3028, 0.6247], ["Ti", 0.1893, 0.2938, 0.746], ["O", 0.7844, 0.952, 0.9535], ["O", 0.6099, 0.1845, 0.8265], ["O", 0.4434, 0.4199, 0.5874], ["O", 0.3128, 0.9234, 0.7354], ["Ti", 0.2407, 0.7512, 0.5525], ["O", 0.1289, 0.4454, 0.8453], ["O", 0.5478, 0.9484, 0.8204], ["O", 0.6553, 0.0101, 0.5254], ["Ti", 0.7673, 0.9074, 0.8941], ["O", 0.6457, 0.1328, 0.9775], ["Ti", 0.0963, 0.0703, 0.9165], ["O", 0.2203, 0.3477, 0.9186], ["N", 0.4205, 0.2697, 0.8605], ["Ti", 0.0355, 0.5733, 0.827], ["O", 0.9271, 0.9507, 0.7469], ["O", 0.5023, 0.2938, 0.9388], ["Ti", 0.487, 0.9254, 0.8729], ["N", 0.5052, 0.0613, 0.6992], ["O", 0.6124, 0.6892, 0.8268], ["Ti", 0.0914, 0.3943, 0.5266], ["O", 0.691, 0.5677, 0.6697], ["O", 0.2215, 0.0197, 0.6347], ["O", 0.3781, 0.7843, 0.8718], ["O", 0.054, 0.6727, 0.8738], ["O", 0.5013, 0.0639, 0.9028], ["O", 0.9463, 0.0372, 0.8921], ["O", 0.7846, 0.4246, 0.7176], ["Ti", 0.3741, 0.7964, 0.7063], ["O", 0.3262, 0.9974, 0.85], ["Ti", 0.0219, 0.8438, 0.7745], ["N", 0.3581, 0.5194, 0.8722], ["O", 0.9766, 0.575, 0.6998], ["O", 0.8273, 0.3156, 0.7938], ["Ti", 0.4223, 0.3388, 0.529], ["O", 0.5257, 0.0081, 0.5995], ["Ti", 0.6866, 0.0255, 0.8142], ["O", 0.6166, 0.4171, 0.821], ["Ti", 0.6416, 0.1364, 0.7102], ["N", 0.6223, 0.6336, 0.4724], ["O", 0.4614, 0.4004, 0.6713], ["O", 0.1901, 0.0568, 0.9672], ["Ti", 0.2973, 0.5153, 0.5813], ["O", 0.3558, 0.9017, 0.5614], ["O", 0.625, 0.5878, 0.5806], ["O", 0.1366, 0.8877, 0.8118], ["O", 0.3678, 0.2603, 0.482], ["O", 0.7073, 0.0676, 0.7594], ["Ti", 0.3442, 0.0495, 0.6001], ["O", 0.4479, 0.6352, 0.6574], ["O", 0.005, 0.298, 0.5592], ["Ti", 0.2275, 0.8687, 0.8582], ["Ti", 0.5286, 0.9282, 0.5432], ["O", 0.1718, 0.6152, 0.7944], ["Ti", 0.5071, 0.3003, 0.8025], ["O", 0.5768, 0.5806, 0.8984], ["O", 0.9367, 0.2892, 0.8625], ["N", 0.2283, 0.8238, 0.4982], ["Ti", 0.6606, 0.685, 0.927], ["O", 0.9455, 0.7222, 0.8024], ["O", 0.5114, 0.7667, 0.735], ["Ti", 0.0668, 0.3561, 0.8967], ["Ti", 0.6162, 0.4018, 0.7056], ["O", 0.4164, 0.8755, 0.658], ["Ti", 0.815, 0.6131, 0.7085], ["Ti", 0.3709, 0.076, 0.7349], ["Ti", 0.0844, 0.9503, 0.6175], ["O", 0.2728, 0.6619, 0.7083], ["O", 0.4076, 0.1452, 0.7859], ["O", 0.2837, 0.1075, 0.5512], ["Ti", 0.7803, 0.7016, 0.8181], ["O", 0.8135, 0.7333, 0.8925], ["O", 0.1715, 0.5979, 0.5559], ["Ti", 0.2832, 0.989, 0.5082], ["O", 0.2688, 0.1901, 0.7139], ["Ti", 0.7683, 0.3882, 0.841], ["Ti", 0.3686, 0.3948, 0.9138], ["Ti", 0.8547, 0.9254, 0.6958], ["Ti", 0.5656, 0.203, 0.8868], ["Ti", 0.5638, 0.9463, 0.6517], ["O", 0.7213, 0.0158, 0.6751], ["N", 0.6164, 0.8429, 0.9002], ["O", 0.6375, 0.2686, 0.6627], ["O", 0.3965, 0.1931, 0.6243], ["Ti", 0.5412, 0.6194, 0.5341], ["O", 0.0317, 0.2799, 0.731], ["O", 0.7236, 0.2939, 0.8903], ["O", 0.9838, 0.4802, 0.4948], ["O", 0.1225, 0.2904, 0.4859], ["O", 0.0266, 0.0478, 0.5779], ["N", 0.9961, 0.2224, 0.9383], ["Ti", 0.2971, 0.163, 0.8368], ["O", 0.5729, 0.7837, 0.5339], ["O", 0.8663, 0.3785, 0.9887], ["Ti", 0.9445, 0.643, 0.9148], ["O", 0.1386, 0.8182, 0.5904], ["O", 0.6154, 0.1449, 0.4605], ["O", 0.172, 0.1575, 0.8779], ["O", 0.3725, 0.8859, 0.9816], ["O", 0.9516, 0.0574, 0.4955], ["O", 0.1557, 0.6174, 0.9848], ["N", 0.1925, 0.0705, 0.4642], ["O", 0.9716, 0.941, 0.658], ["O", 0.0849, 0.761, 0.7323], ["O", 0.3868, 0.652, 0.561], ["O", 0.9811, 0.7488, 0.9551], ["O", 0.7983, 0.1549, 0.5674], ["Ti", 0.9465, 0.1495, 0.5451], ["O", 0.5334, 0.5154, 0.7358], ["O", 0.3573, 0.3836, 0.7875], ["Ti", 0.6796, 0.1709, 0.5294], ["O", 0.7763, 0.8821, 0.8288], ["O", 0.1321, 0.6248, 0.457], ["Ti", 0.8664, 0.1834, 0.897], ["O", 0.7327, 0.0679, 0.8747], ["N", 0.4831, 0.4728, 0.5027], ["O", 0.6369, 0.8063, 0.6359], ["O", 0.8224, 0.77, 0.6938], ["O", 0.8482, 0.5387, 0.842], ["O", 0.7774, 0.2672, 0.494], ["Ti", 0.34, 0.5194, 0.6822], ["Ti", 0.5949, 0.6517, 0.6345], ["O", 0.1893, 0.2204, 0.7978], ["O", 0.5654, 0.7086, 0.9718], ["O", 0.7796, 0.5784, 0.9536], ["O", 0.1491, 0.9133, 0.9028], ["Ti", 0.5665, 0.6465, 0.7685], ["O", 0.5862, 0.2808, 0.7437], ["O", 0.2591, 0.3886, 0.5452], ["Ti", 0.2913, 0.5045, 0.8178], ["Ti", 0.4669, 0.644, 0.8594], ["Ti", 0.9124, 0.3742, 0.7504], ["O", 0.3527, 0.4758, 0.9669], ["O", 0.9958, 0.4817, 0.9191], ["O", 0.0001, 0.4954, 0.7722]]}, "structure_after_r2scan": {"lattice_angstrom": [[11.229, 0.0, 0.0], [0.0, 11.229, 0.0], [0.0, 0.0, 31.501]], "sites_fractional": [["Ge", 0.0229, 0.0201, 0.449], ["Ge", 0.2138, 0.2278, 0.4542], ["Ge", 0.0168, 0.5207, 0.4425], ["Ge", 0.2216, 0.7427, 0.4426], ["Ge", 0.5057, 0.0373, 0.4416], ["Ge", 0.7358, 0.233, 0.4418], ["Ge", 0.5205, 0.5082, 0.4469], ["Ge", 0.706, 0.7259, 0.4403], ["Ge", 0.3568, 0.1382, 0.3986], ["Ge", 0.374, 0.6237, 0.4043], ["Ge", 0.8832, 0.1234, 0.4006], ["Ge", 0.8646, 0.6242, 0.4008], ["Si", 0.127, 0.3733, 0.4028], ["Si", 0.1144, 0.8764, 0.3993], ["Si", 0.627, 0.3762, 0.4], ["Si", 0.6238, 0.8912, 0.4027], ["Si", 0.2464, 0.997, 0.3566], ["Si", 0.2509, 0.4979, 0.3584], ["Si", 0.7539, 0.0006, 0.357], ["Si", 0.7474, 0.4963, 0.3558], ["Ge", 0.0032, 0.255, 0.3564], ["Ge", 0.9949, 0.7497, 0.3562], ["Ge", 0.5, 0.2509, 0.3562], ["Ge", 0.5017, 0.7515, 0.3591], ["Ge", 0.1264, 0.1236, 0.3119], ["Ge", 0.3736, 0.3764, 0.3119], ["Ge", 0.1264, 0.6236, 0.3119], ["Ge", 0.3736, 0.8764, 0.3119], ["Ge", 0.6264, 0.1236, 0.3119], ["Ge", 0.8736, 0.3764, 0.3119], ["Ge", 0.6264, 0.6236, 0.3119], ["Ge", 0.8736, 0.8764, 0.3119], ["Ge", 0.0014, 0.9986, 0.2664], ["Ge", 0.2486, 0.2514, 0.2664], ["Ge", 0.0014, 0.4986, 0.2664], ["Ge", 0.2486, 0.7514, 0.2664], ["Ge", 0.5014, 0.9986, 0.2664], ["Ge", 0.7486, 0.2514, 0.2664], ["Ge", 0.5014, 0.4986, 0.2664], ["Ge", 0.7486, 0.7514, 0.2664], ["Ge", 0.3736, 0.1236, 0.2218], ["Ge", 0.3736, 0.6236, 0.2218], ["Ge", 0.8736, 0.1236, 0.2218], ["Ge", 0.8736, 0.6236, 0.2218], ["Si", 0.1264, 0.3764, 0.2218], ["Si", 0.1264, 0.8764, 0.2218], ["Si", 0.6264, 0.3764, 0.2218], ["Si", 0.6264, 0.8764, 0.2218], ["Si", 0.2486, 0.9986, 0.1782], ["Si", 0.2486, 0.4986, 0.1782], ["Si", 0.7486, 0.9986, 0.1782], ["Si", 0.7486, 0.4986, 0.1782], ["Ge", 0.0014, 0.2514, 0.1782], ["Ge", 0.0014, 0.7514, 0.1782], ["Ge", 0.5014, 0.2514, 0.1782], ["Ge", 0.5014, 0.7514, 0.1782], ["Ge", 0.1264, 0.1236, 0.1337], ["Ge", 0.3736, 0.3764, 0.1337], ["Ge", 0.1264, 0.6236, 0.1337], ["Ge", 0.3736, 0.8764, 0.1337], ["Ge", 0.6264, 0.1236, 0.1337], ["Ge", 0.8736, 0.3764, 0.1337], ["Ge", 0.6264, 0.6236, 0.1337], ["Ge", 0.8736, 0.8764, 0.1337], ["Ge", 0.9995, 0.9977, 0.0864], ["Ge", 0.2502, 0.2489, 0.0854], ["Ge", 0.0061, 0.4916, 0.0884], ["Ge", 0.2463, 0.7524, 0.0915], ["Ge", 0.4989, 0.0061, 0.0888], ["Ge", 0.7479, 0.251, 0.0852], ["Ge", 0.5037, 0.4976, 0.0877], ["Ge", 0.749, 0.7528, 0.087], ["Ge", 0.3752, 0.1222, 0.039], ["Ge", 0.3681, 0.6247, 0.0492], ["Ge", 0.8665, 0.1125, 0.0396], ["Ge", 0.8788, 0.6187, 0.0459], ["Si", 0.1275, 0.3709, 0.0394], ["Si", 0.1331, 0.8746, 0.0447], ["Si", 0.6289, 0.3852, 0.0389], ["Si", 0.6241, 0.8876, 0.045], ["Si", 0.2673, 0.9738, 0.9993], ["Si", 0.2454, 0.5158, 0.0029], ["Si", 0.7188, 0.0129, 0.9941], ["Si", 0.7807, 0.4859, 0.9986], ["Ge", 0.9745, 0.2584, 0.9964], ["Ge", 0.0374, 0.7155, 0.0055], ["Ge", 0.525, 0.2361, 0.9951], ["Ge", 0.4714, 0.7781, 0.0102], ["O", 0.3878, 0.6009, 0.8052], ["O", 0.21, 0.453, 0.6354], ["O", 0.1864, 0.4171, 0.7217], ["N", 0.7105, 0.6366, 0.7589], ["O", 0.5371, 0.2384, 0.5582], ["O", 0.4365, 0.9819, 0.4909], ["Ti", 0.0916, 0.5597, 0.7378], ["Ti", 0.4861, 0.277, 0.621], ["Ti", 0.1401, 0.2617, 0.7433], ["O", 0.7642, 0.9448, 0.9518], ["O", 0.582, 0.1562, 0.8278], ["O", 0.4215, 0.4029, 0.5887], ["O", 0.2761, 0.9015, 0.7429], ["Ti", 0.2302, 0.7587, 0.5501], ["O", 0.114, 0.427, 0.8497], ["O", 0.5236, 0.9219, 0.8208], ["O", 0.642, 0.0108, 0.5324], ["Ti", 0.7483, 0.8856, 0.8935], ["O", 0.6366, 0.1267, 0.9797], ["Ti", 0.0832, 0.0563, 0.9168], ["O", 0.2025, 0.3322, 0.9248], ["N", 0.3936, 0.2468, 0.863], ["Ti", 0.0078, 0.542, 0.829], ["O", 0.8972, 0.9022, 0.739], ["O", 0.484, 0.2788, 0.9409], ["Ti", 0.4656, 0.9056, 0.8739], ["N", 0.4737, 0.0316, 0.702], ["O", 0.5936, 0.6542, 0.8269], ["Ti", 0.0762, 0.392, 0.5279], ["O", 0.6379, 0.5361, 0.6696], ["O", 0.1935, 0.9999, 0.6339], ["O", 0.3546, 0.7692, 0.8714], ["O", 0.0283, 0.6499, 0.8725], ["O", 0.4866, 0.0434, 0.9041], ["O", 0.9343, 0.0228, 0.8932], ["O", 0.7464, 0.4007, 0.7156], ["Ti", 0.3287, 0.7725, 0.7129], ["O", 0.3005, 0.9854, 0.8494], ["Ti", 0.9987, 0.8087, 0.7702], ["N", 0.3368, 0.5021, 0.875], ["O", 0.9328, 0.5256, 0.7128], ["O", 0.8057, 0.3042, 0.7912], ["Ti", 0.4057, 0.3427, 0.5301], ["O", 0.4966, 0.9833, 0.6053], ["Ti", 0.6606, 0.0043, 0.8136], ["O", 0.5958, 0.388, 0.8237], ["Ti", 0.6141, 0.1053, 0.7095], ["N", 0.608, 0.6344, 0.4696], ["O", 0.4354, 0.377, 0.6714], ["O", 0.1847, 0.0421, 0.9653], ["Ti", 0.2846, 0.5234, 0.5875], ["O", 0.3413, 0.8898, 0.5619], ["O", 0.6071, 0.5739, 0.5774], ["O", 0.1029, 0.8626, 0.8105], ["O", 0.3395, 0.2552, 0.4877], ["O", 0.684, 0.0471, 0.7594], ["Ti", 0.3166, 0.0333, 0.6001], ["O", 0.3886, 0.591, 0.6384], ["O", 0.9795, 0.3203, 0.563], ["Ti", 0.2043, 0.8547, 0.8555], ["Ti", 0.5161, 0.9224, 0.5454], ["O", 0.15, 0.5896, 0.7946], ["Ti", 0.4895, 0.2791, 0.8007], ["O", 0.5524, 0.5626, 0.9013], ["O", 0.9168, 0.2728, 0.8639], ["N", 0.2298, 0.8186, 0.4942], ["Ti", 0.6442, 0.6656, 0.9275], ["O", 0.9249, 0.6833, 0.7972], ["O", 0.4733, 0.7375, 0.7353], ["Ti", 0.0516, 0.3359, 0.8996], ["Ti", 0.5826, 0.3747, 0.7053], ["O", 0.3735, 0.839, 0.6638], ["Ti", 0.7739, 0.5827, 0.7065], ["Ti", 0.3371, 0.0521, 0.7368], ["Ti", 0.0528, 0.9585, 0.6091], ["O", 0.2537, 0.6209, 0.709], ["O", 0.3785, 0.1261, 0.7861], ["O", 0.2613, 0.0926, 0.5512], ["Ti", 0.7564, 0.6829, 0.8148], ["O", 0.7954, 0.7148, 0.8941], ["O", 0.1626, 0.618, 0.5714], ["Ti", 0.2707, 0.9851, 0.5052], ["O", 0.2298, 0.1574, 0.7141], ["Ti", 0.7528, 0.3622, 0.8404], ["Ti", 0.3497, 0.3811, 0.918], ["Ti", 0.8288, 0.8828, 0.6869], ["Ti", 0.5365, 0.1872, 0.8877], ["Ti", 0.5238, 0.9094, 0.656], ["O", 0.6851, 0.972, 0.6769], ["N", 0.5962, 0.8219, 0.8994], ["O", 0.6064, 0.2367, 0.6636], ["O", 0.3711, 0.1757, 0.6241], ["Ti", 0.5286, 0.6178, 0.5304], ["O", 0.9838, 0.2478, 0.7253], ["O", 0.7038, 0.2628, 0.8898], ["O", 0.9771, 0.4828, 0.4947], ["O", 0.0876, 0.2636, 0.4943], ["O", 0.0125, 0.0845, 0.5783], ["N", 0.9804, 0.2062, 0.9401], ["Ti", 0.2726, 0.1509, 0.836], ["O", 0.5679, 0.7822, 0.5343], ["O", 0.8582, 0.3678, 0.9909], ["Ti", 0.927, 0.626, 0.9169], ["O", 0.1057, 0.8471, 0.5727], ["O", 0.6089, 0.1455, 0.4639], ["O", 0.1483, 0.1524, 0.878], ["O", 0.3662, 0.8761, 0.9822], ["O", 0.9442, 0.048, 0.4967], ["O", 0.148, 0.612, 0.986], ["N", 0.1798, 0.0649, 0.4628], ["O", 0.9363, 0.9202, 0.6476], ["O", 0.0694, 0.7234, 0.7297], ["O", 0.3762, 0.6456, 0.5526], ["O", 0.9711, 0.7353, 0.9547], ["O", 0.7911, 0.1624, 0.5665], ["Ti", 0.9369, 0.1712, 0.5386], ["O", 0.5101, 0.4829, 0.7414], ["O", 0.3441, 0.3647, 0.7926], ["Ti", 0.6698, 0.1705, 0.5312], ["O", 0.7527, 0.8492, 0.826], ["O", 0.1312, 0.6206, 0.4572], ["Ti", 0.8495, 0.1641, 0.8979], ["O", 0.7274, 0.0384, 0.8696], ["N", 0.4817, 0.4623, 0.5011], ["O", 0.5884, 0.7681, 0.6382], ["O", 0.8049, 0.7257, 0.6814], ["O", 0.8302, 0.5139, 0.8409], ["O", 0.7827, 0.2567, 0.4949], ["Ti", 0.303, 0.48, 0.6786], ["Ti", 0.5513, 0.6152, 0.63], ["O", 0.1575, 0.2075, 0.7963], ["O", 0.5596, 0.6965, 0.974], ["O", 0.7683, 0.562, 0.9541], ["O", 0.1298, 0.8975, 0.9009], ["Ti", 0.535, 0.621, 0.7693], ["O", 0.5586, 0.25, 0.7441], ["O", 0.2441, 0.4125, 0.5427], ["Ti", 0.2698, 0.482, 0.8206], ["Ti", 0.444, 0.6258, 0.8615], ["Ti", 0.8886, 0.3634, 0.7451], ["O", 0.3421, 0.4683, 0.9688], ["O", 0.9802, 0.4647, 0.9208], ["O", 0.0052, 0.4402, 0.7766]]}, "definitions": "The barrier for holes is the channel's valence edge less the insulator's, and that for electrons is the insulator's conduction edge less the channel's. By our own rule, the glass's valence edge passes over one filled level for every 20 anions, which in oxides usually puts it 0.2 to 0.7 eV under the highest, and with nitrogen can put it further. Its conduction edge passes over up to as many empty levels that are spread over fewer than ten atoms.", "run_times": ["r²SCAN and HSE06 on the channel's crystal in our DFT code (8 atoms): 227 s on 16 vCPUs (AMD EPYC).", "melt, quench and vibrations of the glass with PET-MAD, 6 runs (105 atoms): 2,280 to 2,873 s each on 4 vCPUs (AMD EPYC).", "r²SCAN relaxation of the glass in our DFT code, 6 runs (105 atoms): 161 to 489 s each on 16 vCPUs (AMD EPYC).", "levels of the glass in our DFT code, once with HSE06 and twice with dielectric-dependent PBE0, 6 runs (105 atoms): 326 to 529 s each on 16 vCPUs (AMD EPYC, Intel Xeon).", "melt and quench of the insulator on the channel with PET-MAD, 10 runs (231 atoms): 1,015 to 1,447 s each on 16 vCPUs (AMD EPYC).", "r²SCAN relaxation of the stack in our DFT code, 10 runs (231 atoms): 223 to 638 s each on 16 vCPUs (AMD EPYC, Intel Xeon)."]}